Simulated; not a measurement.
{"fragment": "NH3", "formula": "H3N", "face": "RhAl(110)", "about": "Part of a network of reactions for the thermal atomic layer deposition of RhAl on itself. The slab was cut from the crystal at rev-vdW-DF2's lattice (a = 2.990 Å), and is 6.4 Å thick, with its lowest 50% of atoms held and Al and Rh outermost. In rev-vdW-DF2 it had the lowest surface energy of 8 endings of 5 low-index faces that aren't polar, each in its smallest cell, at chemical potentials midway between those of the film's equilibria with its two neighbouring solids. In rev-vdW-DF2's tests of this slab with Cl, CO and an adatom, a finer k-mesh than the energies' moved an energy of adsorption by up to 0.04 eV (2.3%), a wider cell (where the site was the same) by 0.009 eV (0.5%), and more held layers by 0.06 eV (3.7%), where the percentages are of those energies' mean size.", "method": "Plane-wave PAW DFT. rev-vdW-DF2 made the structures and vibrations, from starts that learned potentials proposed, and r²SCAN+rVV10, optB88-vdW and RPBE are single points on those structures. optB88-vdW is close kin to rev-vdW-DF2, so their agreement shows little, and RPBE has no dispersion, so it binds large fragments too weakly. A star marks what is adsorbed. Each fragment is alone in its cell on a clean face, where a film that grows is crowded and rough. Energies are electronic, with no zero-point energy unless they say so. The slab is Al32Rh32, with its lowest 32 atoms held, in a cell of 1.01 nm² by 22.5 Å, with a dipole correction. Its k-mesh is 2×2 shifted for structures and 3×3 for energies, which are extrapolated from a Gaussian smearing of 0.2 eV. Each energy had a search for lower electronic states. rev-vdW-DF2's also tested for a magnet, and the other methods have spin only where it found one. Free molecules and solids were relaxed in rev-vdW-DF2 too, in cells and meshes of their own, and each method has one cutoff for them and the slab. Atoms count as bonded within 1.22 times the sum of their covalent radii plus 0.1 Å, and hollows of different stacking aren't told apart. Wavenumbers are with the slab held still, so by the reduced mass the stretch of a bond to one of its atoms is too low, by up to about half where that atom is much the lighter.", "search": "The learned potential PET-MAD relaxed 32 starts, which were made by docking it at random sites. It then tried 16 changes to the lowest. Another learned potential relaxed 96 more starts. DFT relaxed 2 of the proposed structures.", "known_errors": ["Against 9 binding energies of H, O and small molecules on Ru, Rh and Ir, derived from measurements, the mean absolute error was 0.33 eV (29% of the mean size) in rev-vdW-DF2, 0.49 (43%) in r²SCAN+rVV10, 0.33 (29%) in optB88-vdW and 0.29 (25%) in RPBE. In rev-vdW-DF2, all of them were too strong. RPBE's error is mostly that of NH₃ and two alkanes, which it binds too weakly or not at all. In rev-vdW-DF2, 7 differences between them of over 0.2 eV (0.61 on average) were 25% off, and 100% had the right sign. So rev-vdW-DF2 missed our pass mark (0.2 eV and 25%, with differences under 50% off and 85% right in sign). Trends between faces are barely tested. No measured case had a halogen, a precursor or a large ligand, or was on Mo or a compound.", "A random 75 early fragments were searched again, about three times as hard and from another seed. In rev-vdW-DF2 that found a state over 0.1 eV lower (3% of a mean formation energy) in 6 of them, by at most 0.8 eV. The larger ones among them had had about 50 to 65 starts on PET-MAD, where later ones have 112."], "adsorption_energy_eV": {"reaction": "NH3(g) → NH3*", "rev-vdW-DF2": -0.88, "r²SCAN+rVV10": -1.01, "optB88-vdW": -0.85, "RPBE": -0.44, "range": "0.57 eV, 72% of their mean size (0.16 eV without RPBE)", "signs": "agree"}, "desorption": {"about": "Whole, by detailed balance with an ideal gas, assuming that every collision sticks with no barrier, on 15 sites a nm². It may react sooner. The adsorbate's atoms vibrate harmonically on a rigid slab, with imaginary modes and those under 50 cm⁻¹ raised to that, which understates the entropy of what is loosely bound.", "°C": [200, 300, 400], "rev-vdW-DF2_zero_point_change_on_adsorbing_eV": 0.11, "free_energy_of_adsorption_at_10_Pa_eV": {"rev-vdW-DF2": [0.25, 0.47, 0.68], "r²SCAN+rVV10": [0.12, 0.33, 0.55], "optB88-vdW": [0.28, 0.49, 0.71], "RPBE": [0.69, 0.9, 1.12]}, "log10_rate_constant_per_s": {"rev-vdW-DF2": [7.0, 8.4, 9.3], "r²SCAN+rVV10": [5.5, 7.2, 8.3], "optB88-vdW": [7.2, 8.6, 9.5], "RPBE": [11.6, 12.2, 12.6], "range": [6.1, 5.0, 4.3], "range_without_RPBE": [1.7, 1.4, 1.2]}}, "in_rev-vdW-DF2": {"bonded": "N to 1 Rh", "bonds_to_the_slab_Å": {"N1–Rh(s)": [2.24]}, "own_bonds_Å": {"N1–H2": 1.02, "N1–H3": 1.02, "N1–H4": 1.02}, "bader_charge_e": 0.14, "bader_charges_e": {"N1": -0.99, "H2": 0.38, "H3": 0.37, "H4": 0.38}, "work_function_eV": {"clean": 5.05, "with_it": 4.19}, "d_band_centre_of_the_bonded_atoms_when_clean_eV": -1.61, "largest_move_of_a_slab_atom_Å": 0.14, "wavenumbers_cm-1": "58 106 125 306 572 586 1151 1591 1602 3334 3443 3455", "poses_and_their_eV_above_it_on_the_structures_mesh": [["N to 1 Al", -0.01], ["N to 1 Rh", 0.0]], "structure_Å": "N1 0.00 0.00 2.19; H2 -0.75 -0.61 2.53; H3 0.88 -0.37 2.55; H4 -0.13 0.93 2.60; Rh(s) -0.03 0.07 -0.05"}, "run_times": ["a search for a fragment's poses with the learned potential PET-MAD (68 atoms): 73 s on 16 vCPUs (AMD EPYC).", "relaxations with a learned potential, and not DFT (68 atoms): 8 s on one shared H100.", "rev-vdW-DF2 relaxation of a slab, 3 runs (64 to 68 atoms): 21 to 115 s each on 16 vCPUs (AMD EPYC, Intel Xeon).", "rev-vdW-DF2 single point on a slab, with a search for lower electronic states, 4 runs (64 to 68 atoms): 12 to 211 s each on 16 vCPUs (AMD EPYC).", "r²SCAN+rVV10 single point on a slab, with a search for lower electronic states, 2 runs (64 to 68 atoms): 55 to 182 s each on 16 vCPUs (AMD EPYC, Intel Xeon).", "optB88-vdW single point on a slab, with a search for lower electronic states, 2 runs (64 to 68 atoms): 19 to 28 s each on 16 vCPUs (AMD EPYC).", "RPBE single point on a slab, with a search for lower electronic states, 2 runs (64 to 68 atoms): 16 to 23 s each on 16 vCPUs (AMD EPYC).", "rev-vdW-DF2 force constants of an adsorbate by finite differences in the DFT code (68 atoms): 668 s on 16 vCPUs (Intel Xeon)."]}